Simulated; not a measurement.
{"formula": "ZnO", "crystal": "ZnO", "space_group": "P6_3mc", "property": "how much a point defect lowers the lattice thermal conductivity", "of": {"defect": "P on O's site", "site": "2b (0.3333, 0.6667, 0.3793)", "charge": -1, "unpaired_electrons": 0, "guest's_distance_from_that_site_in_r²SCAN_Å": 0.02, "masses_amu": {"P": 31.0, "O": 16.0}, "1e20_per_cm3_as_percent_of_the_atoms": 0.12}, "series": ["Defects on O's site in ZnO, at a charge of −1, as scatterers of heat", "P on O's site in ZnO, at each charge, as a scatterer of heat", "P on O's site in different crystals, at a charge of −1, as a scatterer of heat"], "method": {"programs": "VASP 6.6.1 for the forces, phono3py 4.13 for three-phonon scattering and the Boltzmann equation, FourPhonon 1.3 for four-phonon scattering, and our own scripts for the sum over the three lowest branches, isotope scattering (by Tamura's formula), relaxations, force constants and T-matrix", "steps": ["The defect's spin and starting structure were taken from a separate search of ours in VASP, among several structures.", "It was relaxed in r²SCAN in supercells of 72 and 192 sites, and from r²SCAN's structure in HSE06 and in PBEsol in 72, each at that method's own lattice constants, in a uniform background charge. Since one k-point can distort a defect in the small supercell, r²SCAN relaxed it there with 3 symmetric ones, and the force that one alone then leaves was taken out of the other two methods' relaxations. Its distances and stretching constants are given for the large supercell in r²SCAN, and for the small one in the other two.", "In each of those, force constants were calculated for the guest and its first neighbours, and for any far-moved or spin-bearing atoms and their neighbours, by moves of ±0.02 Å, with symmetry used for equivalent atoms. In r²SCAN's small supercell that was done for the nearest 18 atoms, out to about the second neighbours, and every method takes the outer ones' part from there. HSE06 and PBEsol take the change from the small supercell to the large one from r²SCAN. Further out, to about 9 Å, the change in the force constants comes from the defect's strain and the pure crystal's third-order constants.", "Each phonon's rate of scattering is the T-matrix's, which holds to all orders for one defect in an endless crystal (after Mingo and others, 2010). It's averaged over the defect's orientations, multiplied by the concentration, and added to the phonon's other rates. A rate that is given for a frequency is a weighted mean over the phonons within about 12% of it, each scaled to it as the fourth power (or within about 20% and as the square, for the pure crystal's). So near a sharp resonance it can be far from the rate at that very frequency. Mass and bonds interfere, so their separate parts don't add up to the whole. A resonance here is a frequency at which one scattering channel's phase shift rises through an odd multiple of π/2, where that channel scatters as strongly as it can. It may be sharp or very broad, and is counted only if the shift goes on by at least 0.1π before it falls back. The shifts are found with the crystal's spectrum smoothed over about 0.2% of its highest frequency, so a resonance that needs a sharper feature of that spectrum, such as a flat band's edge, isn't counted. In 200 tests on coarser grids of frequencies and wavevectors, 96% gave the same result within 3%. In the others the lowest resonance moved by up to 60%, or was found on only one grid.", "The pure crystal was relaxed in each method, at 0 K and with no thermal expansion. HSE06's was relaxed in r²SCAN with the hybrid's change in the forces and stress added, as found in a supercell of 72 atoms.", "Its harmonic force constants come from moving each atom by ±0.02 Å, in r²SCAN in a supercell of 192 atoms. HSE06's and PBEsol's are those, plus the method's own difference from r²SCAN in 72 atoms. Each supercell has one k-point, away from Γ, and a cutoff of 420 eV. The dipoles' long-range part has VASP's Born charges in PBEsol, and the electronic permittivity in r²SCAN from our DFT code. It's multiplied by 1.09 in HSE06 and 0.88 in PBEsol, as fitted to their distant force constants.", "Its third- and fourth-order constants were fitted to the forces in small, randomly shaken supercells, in r²SCAN and in PBEsol. HSE06 has no fit of its own. It takes r²SCAN's, with the third order multiplied by 0.94, the ratio of the two methods' cubic forces in one shaken supercell.", "The conductivity is the lattice's alone, with three-phonon, four-phonon and natural isotope scattering, and is a mean over directions unless one is named. Relaxation times were summed over a mesh of 10,625 wavevectors, except in the three lowest branches, which our own script summed over 6,000 distinct ones that crowd towards Γ. There the three- and four-phonon rates are interpolated, with the three-phonon ones near Γ calculated on meshes two and four times as fine. For longer waves than were calculated, both are taken to fall as the square of the frequency. What the full solution of the Boltzmann equation adds to the relaxation times' result was taken from a mesh of 2,025 wavevectors, and the tunnelling between branches was added."], "known_error": "This method missed our pass mark against measurements at 300 K. For 11 impurities that give few free carriers, r²SCAN's added thermal resistivity is typically off by a factor of 1.6, either way, where the mark was 1.5. The worst three are off by 2.5 to 3, and the conductivity itself typically by 22%. Of 21 pairs of their samples that differ clearly, 15 are in the right order. A twelfth impurity gave no result. No oxide is in that check. It's much worse for dopants that give free carriers. For five in Si, 3C-SiC and GaN, the measured added resistivity is typically four times r²SCAN's, and can be far more, probably because the carriers' own scattering is left out. So these values aren't those of a crystal with that many free carriers. The change in the force constants is cut off beyond the nearest atoms, in every method alike. Against r²SCAN's own forces for a frozen sound wave, on ten dopants, that put the bonds' part of the scattering off by about 10% in the middle of the acoustic band, and by a typical factor of 1.5 (2.7 at worst) at the lowest frequencies tested, either way. Against published calculations of 12 defects, r²SCAN's added resistivity is within 40% for nine. For three shallow dopants it's about two to four times smaller than theirs, which we haven't explained."}, "results": {"r²SCAN": {"mean_conductivity_at_300_K_without_free_carriers_W_per_m_K": {"pure": 45.6, "1e17 per cm³": 45.6, "1e18 per cm³": 45.3, "1e19 per cm³": 43.0, "1e20 per cm³": 31.5, "1e21 per cm³": 14.2}, "defects_per_cm3_that_lower_it_by": {"a tenth": 1.9e+19, "half": 3e+20}, "with_1e20_defects_per_cm3": {"fall_at_300_K_percent": 31, "added_thermal_resistivity_at_300_K_m_K_per_kW": 9.8, "conductivity_at_300_K_with_part_of_the_scattering_W_per_m_K": {"the change of mass alone": 45.2, "the change of the bonds alone": 32.8}, "other_conductivities_W_per_m_K": {"across c, at 300 K": {"pure": 44.1, "with_defects": 30.3}, "along c, at 300 K": {"pure": 48.6, "with_defects": 33.9}, "at 200 K": {"pure": 77.9, "with_defects": 46.0}, "at 400 K": {"pure": 31.5, "with_defects": 23.8}, "at 600 K": {"pure": 18.9, "with_defects": 15.7}, "with boundaries that limit free paths to 20 nm, at 300 K": {"pure": 11.0, "with_defects": 9.28}, "with boundaries that limit free paths to 100 nm, at 300 K": {"pure": 22.2, "with_defects": 16.5}, "with boundaries that limit free paths to 1000 nm, at 300 K": {"pure": 36.3, "with_defects": 24.8}}, "below_which_half_of_the_heat_is_carried_by_relaxation_times_at_300_K": {"frequency_THz": {"pure": 2.4}, "free_path_nm": {"pure": 98}}, "mean_scattering_rates_of_phonons_at_300_K_per_ns": {"1.5 THz": {"by_the_defects": 4.6, "by_their_mass_alone": 0.044, "by_their_bonds_alone": 3.6, "in_the_pure_crystal": 14}, "2 THz": {"by_the_defects": 28, "by_their_mass_alone": 0.15, "by_their_bonds_alone": 18, "in_the_pure_crystal": 22}, "3 THz": {"by_the_defects": 48, "by_their_mass_alone": 1.1, "by_their_bonds_alone": 47, "in_the_pure_crystal": 72}, "4 THz": {"by_the_defects": 48, "by_their_mass_alone": 0.86, "by_their_bonds_alone": 46, "in_the_pure_crystal": 120}}}, "lowest_resonance": {"frequency_THz": 2.5}, "the_guest's_neighbours": [{"to": "3 Zn", "distance_Å": 2.2, "stretching_constant_eV_per_Å2": 9.9}, {"to": "1 Zn", "distance_Å": 2.21, "stretching_constant_eV_per_Å2": 9.3}], "O's_neighbours_in_the_pure_crystal": [{"to": "3 Zn", "distance_Å": 1.97, "stretching_constant_eV_per_Å2": 6.0}, {"to": "1 Zn", "distance_Å": 1.98, "stretching_constant_eV_per_Å2": 5.6}], "principal_stiffnesses_against_moving_that_atom_alone_eV_per_Å2": {"P": [16.2, 16.6, 16.6], "O in the pure crystal": [12.5, 13.2, 13.2]}}, "HSE06": {"mean_conductivity_at_300_K_without_free_carriers_W_per_m_K": {"pure": 51.5, "1e17 per cm³": 51.5, "1e18 per cm³": 51.2, "1e19 per cm³": 48.3, "1e20 per cm³": 35.1, "1e21 per cm³": 16.0}, "defects_per_cm3_that_lower_it_by": {"a tenth": 1.8e+19, "half": 2.9e+20}, "with_1e20_defects_per_cm3": {"fall_at_300_K_percent": 32, "added_thermal_resistivity_at_300_K_m_K_per_kW": 9.1, "conductivity_at_300_K_with_part_of_the_scattering_W_per_m_K": {"the change of mass alone": 51.1, "the change of the bonds alone": 36.7}, "other_conductivities_W_per_m_K": {"across c, at 300 K": {"pure": 50.4, "with_defects": 34.3}, "along c, at 300 K": {"pure": 53.7, "with_defects": 36.8}, "at 200 K": {"pure": 88.8, "with_defects": 51.9}, "at 400 K": {"pure": 35.4, "with_defects": 26.4}, "at 600 K": {"pure": 21.1, "with_defects": 17.3}, "with boundaries that limit free paths to 20 nm, at 300 K": {"pure": 11.0, "with_defects": 9.21}, "with boundaries that limit free paths to 100 nm, at 300 K": {"pure": 22.6, "with_defects": 16.6}, "with boundaries that limit free paths to 1000 nm, at 300 K": {"pure": 39.1, "with_defects": 26.1}}, "below_which_half_of_the_heat_is_carried_by_relaxation_times_at_300_K": {"frequency_THz": {"pure": 2.3}, "free_path_nm": {"pure": 140}}, "mean_scattering_rates_of_phonons_at_300_K_per_ns": {"1.5 THz": {"by_the_defects": 3.8, "by_their_mass_alone": 0.039, "by_their_bonds_alone": 3.1, "in_the_pure_crystal": 11}, "2 THz": {"by_the_defects": 22, "by_their_mass_alone": 0.12, "by_their_bonds_alone": 15, "in_the_pure_crystal": 18}, "3 THz": {"by_the_defects": 55, "by_their_mass_alone": 1.0, "by_their_bonds_alone": 55, "in_the_pure_crystal": 66}, "4 THz": {"by_the_defects": 52, "by_their_mass_alone": 0.85, "by_their_bonds_alone": 49, "in_the_pure_crystal": 130}}}, "lowest_resonance": {"frequency_THz": 2.6}, "the_guest's_neighbours": [{"to": "3 Zn", "distance_Å": 2.2, "stretching_constant_eV_per_Å2": 10.3}, {"to": "1 Zn", "distance_Å": 2.22, "stretching_constant_eV_per_Å2": 9.1}], "O's_neighbours_in_the_pure_crystal": [{"to": "3 Zn", "distance_Å": 1.98, "stretching_constant_eV_per_Å2": 5.6}, {"to": "1 Zn", "distance_Å": 1.99, "stretching_constant_eV_per_Å2": 5.2}], "principal_stiffnesses_against_moving_that_atom_alone_eV_per_Å2": {"P": [16.0, 16.4, 16.4], "O in the pure crystal": [12.5, 13.2, 13.2]}}, "PBEsol": {"mean_conductivity_at_300_K_without_free_carriers_W_per_m_K": {"pure": 44.0, "1e17 per cm³": 43.9, "1e18 per cm³": 43.6, "1e19 per cm³": 41.1, "1e20 per cm³": 29.7, "1e21 per cm³": 13.5}, "defects_per_cm3_that_lower_it_by": {"a tenth": 1.7e+19, "half": 2.8e+20}, "with_1e20_defects_per_cm3": {"fall_at_300_K_percent": 33, "added_thermal_resistivity_at_300_K_m_K_per_kW": 11, "conductivity_at_300_K_with_part_of_the_scattering_W_per_m_K": {"the change of mass alone": 43.5, "the change of the bonds alone": 30.9}, "other_conductivities_W_per_m_K": {"across c, at 300 K": {"pure": 42.8, "with_defects": 28.7}, "along c, at 300 K": {"pure": 46.3, "with_defects": 31.6}, "at 200 K": {"pure": 75.2, "with_defects": 43.2}, "at 400 K": {"pure": 30.4, "with_defects": 22.5}, "at 600 K": {"pure": 17.9, "with_defects": 14.7}, "with boundaries that limit free paths to 20 nm, at 300 K": {"pure": 10.4, "with_defects": 8.61}, "with boundaries that limit free paths to 100 nm, at 300 K": {"pure": 20.8, "with_defects": 15.2}, "with boundaries that limit free paths to 1000 nm, at 300 K": {"pure": 34.5, "with_defects": 23.0}}, "below_which_half_of_the_heat_is_carried_by_relaxation_times_at_300_K": {"frequency_THz": {"pure": 2.2}, "free_path_nm": {"pure": 110}}, "mean_scattering_rates_of_phonons_at_300_K_per_ns": {"1.5 THz": {"by_the_defects": 6.1, "by_their_mass_alone": 0.047, "by_their_bonds_alone": 4.7, "in_the_pure_crystal": 13}, "2 THz": {"by_the_defects": 43, "by_their_mass_alone": 0.16, "by_their_bonds_alone": 28, "in_the_pure_crystal": 22}, "3 THz": {"by_the_defects": 50, "by_their_mass_alone": 1.1, "by_their_bonds_alone": 48, "in_the_pure_crystal": 77}, "4 THz": {"by_the_defects": 50, "by_their_mass_alone": 0.77, "by_their_bonds_alone": 49, "in_the_pure_crystal": 120}}}, "lowest_resonance": {"frequency_THz": 2.4}, "the_guest's_neighbours": [{"to": "3 Zn", "distance_Å": 2.19, "stretching_constant_eV_per_Å2": 10.0}, {"to": "1 Zn", "distance_Å": 2.21, "stretching_constant_eV_per_Å2": 9.0}], "O's_neighbours_in_the_pure_crystal": [{"to": "4 Zn", "distance_Å": 1.97, "stretching_constant_eV_per_Å2": 5.6}], "principal_stiffnesses_against_moving_that_atom_alone_eV_per_Å2": {"P": [15.4, 15.5, 15.5], "O in the pure crystal": [12.1, 12.6, 12.6]}}}, "agreement": "At 300 K, 1e20 of these defects per cm³ lower the mean conductivity by 31% in r²SCAN, 32% in HSE06 and 33% in PBEsol. So the methods roughly agree on the added resistivity, whose largest value is 1.21 times the smallest. Beside that of the O that it replaces, the guest's mean stiffness is 26% higher in r²SCAN, 25% higher in HSE06 and 25% higher in PBEsol. In every method the change of the bonds alone scatters more than that of mass. The lowest resonance is at 2.5 THz in r²SCAN, 2.6 THz in HSE06 and 2.4 THz in PBEsol.", "structure": {"host": {"cell_in_Å": {"r²SCAN": {"a": 3.241, "c": 5.22}, "HSE06": {"a": 3.255, "c": 5.244}, "PBEsol": {"a": 3.236, "c": 5.225}}, "sites_in_r²SCAN": [["Zn", "2b", 0.3333, 0.6667, -0.0003], ["O", "2b", 0.3333, 0.6667, 0.3793]], "starting_structure": "a measured one from the Crystallography Open Database"}, "the_guest's_place_in_r²SCAN_as_fractions_of_the_cell": [0.331, 0.665, 0.377], "nearby_atoms_in_r²SCAN_in_Å_from_the_guest_with_x_along_a_and_y_in_the_plane_of_a_and_b": [["P", 0.0, 0.0, 0.0], ["Zn", 1.8, -1.03, 0.73], ["Zn", 0.01, 2.08, 0.73], ["Zn", -1.8, -1.04, 0.73], ["Zn", 0.0, 0.01, -2.21], ["Zn", 0.0, 0.0, 3.12], ["O", 1.68, -0.96, -2.74], ["O", -1.66, 2.91, 0.01], ["O", 1.69, -2.89, 0.01], ["O", -3.35, -0.01, 0.01], ["O", -1.69, -0.97, 2.73], ["O", -1.67, -0.96, -2.74], ["O", -1.68, -2.89, 0.01], ["O", 1.7, -0.97, 2.73], ["O", 0.01, 1.96, 2.73], ["O", 0.0, 1.94, -2.74], ["O", 3.36, -0.01, 0.01], ["O", 1.67, 2.91, 0.01]]}, "notes": {"on all the methods": ["These values are for this defect alone, spread at random, with no clusters or precipitates. The higher concentrations may be far more than the crystal can dissolve.", "A charged defect comes with free carriers or with other defects that balance its charge, and their own scattering is left out, as is any heat that carriers conduct. For a shallow dopant, the free carriers can scatter more than the dopant does.", "The charge's pull on the ions is included only within the supercell. In 16 tests in r²SCAN, carrying it on to 11 Å by Coulomb's law typically raised the added resistivity by about 10% (from −4 to +21%), so it's probably a little low here, unless other charges screen that pull. The rates at the lowest frequencies typically rose by half, and at most nearly threefold, while some others fell. In 56 more tests it moved the lowest resonance by over 10% in about a tenth, and at most by a factor of two.", "Spin–orbit coupling is left out.", "In r²SCAN, the added resistivity at 1e20 per cm³ changes by 3.9% without the finest mesh of wavevectors, by relaxation times, and by 16% if the second neighbours' own force constants come from the strain alone. So the change in the bonds reaches far, and some of it probably lies beyond the atoms that were moved.", "The pure crystal's own force constants and scattering rates were calculated once beforehand, in 715 core-hours, which the runs below leave out.", "VASP prints its BRMIX warning once in a charged cell's first, rough run, since that starts from neutral atoms' density. That one is harmless."]}, "run_times": ["r²SCAN relaxation in VASP, 3 runs (72 to 192 atoms): 1,078 to 3,189 s each on 32 vCPUs (AMD EPYC, Intel Xeon).", "r²SCAN relaxation in VASP (72 atoms): 187 s on 16 vCPUs (AMD EPYC).", "r²SCAN force constants in VASP, 2 runs (72 atoms): 2,080 to 2,884 s each on 16 vCPUs (AMD EPYC).", "the change in the force constants, and the supercell's stability, 8 runs: 1 to 2 s each on 4 vCPUs (AMD EPYC).", "r²SCAN force constants in VASP, 3 runs (192 atoms): 3,654 to 7,010 s each on 32 vCPUs (AMD EPYC).", "the T-matrix, and the Boltzmann equation in phono3py, 3 runs: 169 to 225 s each on 16 vCPUs (AMD EPYC).", "the scattering's phase shifts, for any resonances, 3 runs: 67 to 72 s each on 16 vCPUs (AMD EPYC, Intel Xeon).", "HSE06 relaxation in VASP (72 atoms): 436 s on 32 vCPUs (Intel Xeon).", "HSE06 force constants in VASP, 3 runs (72 atoms): 1,007 to 1,854 s each on 32 vCPUs (AMD EPYC, Intel Xeon).", "PBEsol relaxation in VASP (72 atoms): 235 s on 16 vCPUs (Intel Xeon).", "PBEsol force constants in VASP (72 atoms): 882 s on 16 vCPUs (Intel Xeon)."]}